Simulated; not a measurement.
{"formula": "Tl2Cu2ZrSe4", "space_group": "C2/m", "property": "refractive index and optical absorption", "method": {"name": "r²SCAN by independent particles, moved to HSE06's gap, without excitons, local fields, phonons or spin–orbit coupling", "program": "dft", "known_error": "In our tests on 54 crystals with direct gaps over 1.2 eV, it missed the refractive index measured below the gap by 3% on average, while Abbe numbers were about a quarter too high, and absorption near the edge was often only half the measured."}, "notes": ["The onsets share the error of HSE06's gap. In our tests on nine compounds of Cu with an early transition metal, HSE06 was usually too wide, by 0.3 eV on average, and in two such oxides of Ag it was within 0.25.", "The remaining notes are on the crystal's structure and ground state.", "r²SCAN puts Cu's and Ag's filled d levels too high, so such a compound's gap is typically 0.6 to 1.1 eV too narrow, and can close."], "caution": "Some of these results are doubtful; see the notes after them.", "structure": {"cell": {"a": 14.376, "b": 3.921, "c": 7.968, "beta": 108.67}, "sites": [["Tl", "4i", 0.1391, 0, 0.5739], ["Cu", "4i", 0.3173, 0, 0.0129], ["Zr", "2a", 0, 0, 0], ["Se", "4i", 0.1962, 0, 0.1816], ["Se", "4i", 0.4815, 0, 0.2248]], "relaxed_in": "r²SCAN", "starting_structure": "a calculated one from the Alexandria database"}, "values": {"refractive_index_at_long_wavelengths": 3.34, "electronic_permittivity": 11.1, "refractive_index_at_589_nm": 4.54, "refractive_index_at_589_nm_by_polarisation": {"nearly perpendicular to the ab plane": 3.76, "along b": 4.06, "at 8° from a": 5.6}, "birefringence_at_long_wavelengths": 0.359, "birefringence_at_589_nm": 1.834, "abbe_number": null, "onset_of_direct_absorption_at_1_per_μm_eV": 0.79, "onset_above_band_gap_eV": 0.03, "onset_of_direct_absorption_at_10_per_μm_eV": 2.07, "direct_absorption_at_589_nm_per_μm": 13, "efficiency_of_an_ideal_solar_cell_0.5_μm_thick_by_direct_absorption_percent": 23.1}, "ground_state": {"method": "r²SCAN", "program": "dft", "energy_above_hull_meV_per_atom": 3, "magnetic_order": "none"}, "notes_on_the_results": {"notes": ["Every transition is moved up by 0.51 eV, which makes the least direct gap 0.77 eV, as in HSE06. That is also its band gap.", "The transition across r²SCAN's least direct gap, at Γ, is weak: its Kane energy 2|p|²/m is 0.19 eV, as a mean over polarisations. The first transition at that point whose mean Kane energy is 1 eV or more lies 1.43 eV higher.", "Some polarisation reaches 1 per μm at 0.77 eV, and at 1.32 eV all of them do, a spread of 0.55 eV. The first polarisation lies along b and the last nearly perpendicular to the ab plane, 90° apart.", "Up to 8 eV, the mean ε₂, smoothed by 0.1 eV, has peaks of 1.5 at 1.0 eV, 13 at 2.4 eV and 11 at 5.2 eV.", "Light of 589 nm lies above the direct gap, so the index there is the real part of a complex one, which we haven't tested and which can change fast with the wavelength. The mean index doesn't rise from 656 nm to 486, where it is 3.95 and 3.64, so it has no Abbe number.", "Sunlight (AM1.5G) offers 56.7 mA/cm² above the band gap of 0.77 eV, of which a film 500 nm thick on a mirror, with no reflection at its front, absorbs 51.9. With only the radiative loss of a perfect absorber with that gap, a film's efficiency would be 23.1%. That is as uncertain as the absorption near the edge.", "The shift exceeds the gap that it corrects, so the strength of the absorption near the edge is uncertain. If p, d or f levels of Tl form a band edge, spin–orbit coupling mixes them, which can brighten a weak or forbidden transition, though not one that parity forbids, and can shrink the spread between polarisations."]}, "run_times": {"this_property": ["HSE06 single point with band energies, 2 runs (9 atoms, 80 k-points): 21 s (bands at 5 k-points) and 30 s (bands at 3 k-points) on 16 vCPUs.", "HSE06 single point (9 atoms, 80 k-points): 47 s on 16 vCPUs (Intel Xeon).", "r²SCAN single point with independent-particle optics (9 atoms, 160 k-points, 80-point k-mesh for the optics, 115 bands, k·p interpolation between the k-points): 82 s on 4 vCPUs (Intel Xeon).", "r²SCAN single point with independent-particle optics (9 atoms, 160 k-points, 1 k-point for the optics, 17 empty bands): 35 s on 4 vCPUs (Intel Xeon).", "Together these used 34 vCPU-minutes."]}}